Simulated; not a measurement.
{"material": "amorphous Si₆₁Al₁₅Zr₁₃B₁₁ oxynitride with 45% N", "nominal_atomic_percent": {"Al": 5.94, "B": 4.35, "N": 27.19, "O": 33.23, "Si": 24.14, "Zr": 5.15}, "how_its_cells_were_made": "The learned potential PET-MAD-S 1.6 cooled 6 melts of about 98 atoms (starting temperature 3500 to 4400 K) at 97 to 120 K/ps, with its pressure corrected to DFT's, to 45% of their starting temperature, and then to 300 K in a few ps. VASP, in r²SCAN+rVV10 without spin, then relaxed each glass's atoms and volume at 0 K. Springs kept the hot anions from pairing. So fast a quench leaves more disorder than a real glass has, and the composition may really crystallise or unmix.", "cell": "Number 2 of 6. One cell's values scatter about the glass's.", "atoms_in_the_cell": {"Al": 6, "B": 4, "N": 26, "O": 32, "Si": 23, "Zr": 5}, "structure": {"method": "A learned potential's quench, last relaxed in r²SCAN+rVV10 by our DFT code.", "cubic_cell_side_angstrom": 10.631, "positions_angstrom": {"Al": [[6.68, 8.05, 7.43], [2.97, 9.24, 4.15], [1.87, 8.82, 1.51], [8.26, 3.17, 5.99], [7.35, 2.05, 1.99], [4.24, 6.96, 2.7]], "B": [[5.05, 3.11, 1.42], [7.2, 0.19, 3.56], [9.42, 9.74, 9.68], [8.86, 4.05, 3.34]], "N": [[0.8, 7.27, 1.37], [0.29, 5.84, 5.71], [3.86, 3.25, 5.34], [8.23, 4.97, 6.57], [1.02, 1.64, 4.26], [7.15, 6.53, 0.64], [7.0, 7.75, 5.69], [9.35, 3.44, 4.49], [7.27, 9.48, 3.97], [2.61, 5.87, 6.58], [0.88, 8.4, 7.02], [3.37, 0.62, 3.59], [4.5, 8.9, 5.15], [4.32, 3.2, 2.69], [5.87, 9.77, 7.57], [5.56, 3.83, 0.31], [3.22, 9.31, 7.92], [7.94, 2.49, 0.3], [9.58, 10.07, 8.27], [9.48, 5.81, 10.32], [1.23, 0.73, 7.41], [9.46, 5.13, 2.61], [9.48, 1.8, 6.4], [7.04, 6.7, 8.64], [5.36, 4.7, 7.21], [9.32, 8.31, 10.05]], "O": [[3.78, 5.74, 9.07], [4.52, 1.68, 7.21], [6.41, 1.67, 8.91], [5.77, 7.61, 3.07], [9.91, 2.04, 8.99], [6.02, 0.95, 3.87], [5.56, 1.7, 1.57], [7.63, 3.62, 2.75], [9.36, 9.47, 5.71], [4.2, 5.69, 3.86], [1.94, 3.6, 10.15], [1.17, 6.79, 9.48], [9.19, 7.14, 4.55], [4.85, 7.35, 7.27], [4.37, 0.3, 9.57], [1.11, 3.22, 6.2], [7.32, 4.11, 8.98], [10.37, 2.6, 0.86], [2.01, 1.88, 1.64], [1.98, 4.58, 4.15], [1.25, 10.07, 2.58], [9.4, 0.11, 0.01], [6.61, 2.7, 6.0], [2.37, 9.41, 10.58], [3.86, 6.19, 1.12], [2.33, 10.11, 5.6], [1.8, 7.69, 4.53], [3.23, 8.39, 2.57], [1.4, 4.58, 1.68], [9.16, 7.37, 7.21], [8.15, 0.79, 2.81], [4.73, 8.32, 10.05]], "Si": [[1.79, 0.92, 2.93], [4.71, 1.51, 3.09], [4.5, 8.97, 6.84], [1.82, 9.81, 7.14], [5.97, 8.4, 4.45], [1.28, 3.11, 0.91], [8.21, 6.96, 9.97], [3.67, 4.21, 3.93], [6.64, 2.94, 9.9], [9.24, 6.2, 5.99], [5.34, 0.62, 8.29], [3.64, 9.46, 9.62], [4.1, 5.87, 7.45], [10.21, 1.05, 7.73], [10.56, 7.14, 10.49], [1.59, 4.71, 5.78], [8.31, 8.53, 4.89], [9.88, 8.83, 7.12], [7.01, 5.16, 7.76], [1.45, 7.13, 6.02], [10.46, 2.39, 5.16], [9.41, 1.75, 10.48], [5.15, 3.12, 6.44]], "Zr": [[8.23, 4.8, 0.96], [2.27, 5.56, 10.54], [5.36, 6.48, 10.39], [0.54, 6.02, 3.05], [2.52, 1.56, 5.74]]}}, "density": {"method": "The volume that VASP's r²SCAN+rVV10 gave after the learned potential's quench.", "known_error": "It was 4% from the measured density (root mean square) in 45 oxide glasses and dense films.", "g_per_cm3": 3.02}, "thermal_conductivity": {"method": "Calculated by the harmonic theory of Allen and Feldman, in r²SCAN+rVV10 without spin, by our plane-wave PAW DFT code. That relaxed the cell's atoms again at its volume, to 0.003 eV/Å, and found its force constants by perturbation theory, at 500 eV and Γ. They were interpolated to 4×4×4 wavevectors, with the long-ranged forces of the Born charges. A mode's diffusivity sums its couplings to the others by the heat flux, and we gave that sum's delta function a Gaussian's standard deviation of 1.7 meV, which is four spacings of the lower half of the modes. The modes have Bose–Einstein statistics, and the structure is frozen at every temperature. Anharmonicity, the long free paths of sound waves, any electrons' heat and a film's interfaces are left out.", "known_error": "It usually reads low, and it failed its check on films. For about 55 bulk oxide glasses at room temperature, it gave a median 0.8 of the measured value, and 0.65 to 1.1 for eight in ten. About a quarter of those were measured as diffusivities, which we multiplied by our own heat capacities. For 19 oxide and nitride films the median was 0.8 too, but that range was 0.5 to 1.6, and it predicted the changes between one laboratory's films no better than assuming none. In–Zn and In–Ga–Zn oxides read 0.45 to 0.75, and no oxide of Hf or Zr could be checked. Other temperatures are nearly unchecked, and the cold values can be much lower still, as Si₃N₄'s was at 100 K.", "at_300_k_w_per_m_k": 0.908, "along_x_y_and_z_at_300_k_w_per_m_k": [0.956, 0.999, 0.769], "by_temperature_w_per_m_k": {"100 K": 0.384, "150 K": 0.574, "200 K": 0.718, "250 K": 0.826, "300 K": 0.908, "400 K": 1.02, "500 K": 1.09, "600 K": 1.13}}, "dielectric_response": {"method": "Perturbation theory in r²SCAN+rVV10 by our DFT code, on a shifted 2×2×2 mesh, with the ions' part from the harmonic modes at Γ. One soft mode can dominate that part in a cell.", "known_error": "These weren't themselves checked against measurements. In 356 oxide cells both constants were a median 2% above those of a method in VASP, whose static constant erred by about 25% against measured oxides. That one was 1.6 to 1.8 times too high for five of nine films with much La or Zr, and only 0.4 to 0.6 of the four highest measured constants, those of Nb₂O₅, SrTa₂O₆, LaLuO₃ and a bismuth borate.", "electronic_dielectric_constant": 3.33, "static_dielectric_constant": 8.01, "mean_born_charges_e": {"Al": 2.8, "B": 2.23, "N": -2.28, "O": -1.92, "Si": 3.2, "Zr": 4.34}}, "run_times": ["r²SCAN+rVV10 relaxation, perturbation theory with a field and Allen–Feldman sums in our DFT code (96 atoms): 334 s on 16 vCPUs (AMD EPYC)."]}